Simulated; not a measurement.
{"series": "GaN with 4 Zn on cation sites and 4 X on cation sites, in a cell of 48 formula units, as a film at -2% strain", "what_changes": "the element X", "about": "These values are gathered from the members' own records, and the series may have further members that aren't given here. A pair of members is compared in the methods that have both. The methods disagree on it if two put it in opposite orders, each by more than any stated margin, and it's otherwise too close to tell if one is within that margin. Signs are counted likewise. A percentage is null where the mean size is within the margin. Agreement between methods doesn't show that they're right.", "quantities": [{"quantity": "the wurtzite phase's gap, in eV", "methods_and_checks": ["DFT, from structures that the learned potential PET-MAD proposed. Each semilocal functional has its own relaxations, and any other method is a single point on those of r²SCAN+rVV10. A film is a bulk cell, strained from its own composition's stress-free wurtzite phase. The gap counts a defect's level. The nearest checks against measurements follow. The HSE06 gap, against AlScN, AlBN, AlYN and ZnMgO films: 12% off on 13 values (mark 10%); the changes are 39% off; 7 of 8 go the right way. This missed our marks."], "members": [{"member": "Ti", "r²SCAN+rVV10": 1.75, "r²SCAN": 1.77, "PBEsol": 1.47, "LDA": 1.41, "HSE06": 2.65}, {"member": "Zr", "r²SCAN+rVV10": 2.06, "r²SCAN": 2.07, "PBEsol": 1.61, "LDA": 1.8, "HSE06": 2.95}, {"member": "Hf", "r²SCAN+rVV10": 2.04, "r²SCAN": 2.05, "PBEsol": 1.59, "LDA": 1.78, "HSE06": 2.93}, {"member": "Si", "r²SCAN+rVV10": 2.03, "r²SCAN": 2.04, "PBEsol": 1.56, "LDA": 1.78, "HSE06": 2.98}], "agreement": {"margin": 0.03, "all methods": {"on_each_member's_sign": {"agree": 4, "disagree": 0}, "on_each_pair's_order": {"agree": 3, "disagree": 0, "too_close_to_tell": 3}}, "r²SCAN against r²SCAN+rVV10": {"on_each_member's_sign": {"agree": 4, "disagree": 0}, "on_each_pair's_order": {"agree": 3, "disagree": 0, "too_close_to_tell": 3}, "mean_difference": 0.0125, "mean_absolute_difference_as_percent_of_the_mean_size": 0.6, "mean_absolute_difference_in_changes_between_members_as_percent_of_their_mean_size": 3.2}, "PBEsol against r²SCAN+rVV10": {"on_each_member's_sign": {"agree": 4, "disagree": 0}, "on_each_pair's_order": {"agree": 3, "disagree": 0, "too_close_to_tell": 3}, "mean_difference": -0.412, "mean_absolute_difference_as_percent_of_the_mean_size": 20.9, "mean_absolute_difference_in_changes_between_members_as_percent_of_their_mean_size": 60.6}, "LDA against r²SCAN+rVV10": {"on_each_member's_sign": {"agree": 4, "disagree": 0}, "on_each_pair's_order": {"agree": 3, "disagree": 0, "too_close_to_tell": 3}, "mean_difference": -0.277, "mean_absolute_difference_as_percent_of_the_mean_size": 14.1, "mean_absolute_difference_in_changes_between_members_as_percent_of_their_mean_size": 28.7}, "HSE06 against r²SCAN+rVV10": {"on_each_member's_sign": {"agree": 4, "disagree": 0}, "on_each_pair's_order": {"agree": 3, "disagree": 0, "too_close_to_tell": 3}, "mean_difference": 0.908, "mean_absolute_difference_as_percent_of_the_mean_size": 46.1, "mean_absolute_difference_in_changes_between_members_as_percent_of_their_mean_size": 20.2}}}, {"quantity": "the barrier to uniform reversal by the layered hexagonal structure, in meV per formula unit", "methods_and_checks": ["DFT, from structures that the learned potential PET-MAD proposed. Each semilocal functional has its own relaxations, and any other method is a single point on those of r²SCAN+rVV10. A film is a bulk cell, strained from its own composition's stress-free wurtzite phase. A barrier is its top over the starting state, so it leaves out the larger climb from any lower structure on the way. Barriers have no measured values. The nearest checks against measurements follow, for r²SCAN+rVV10. The steepest slope of a uniform reversal's energy against its polarisation, in stress-free cells, against alloy films' coercive fields: 4.0 times as large on 9 values (mark 50%). This missed our marks. In clamped AlScN it's 6 times. Films switch by nuclei and moving walls. That slope's relative changes, against those of coercive fields: the changes are 39% off; 12 of 14 go the right way. This met our marks."], "members": [{"member": "Ti", "r²SCAN+rVV10": 579.0, "r²SCAN": 566.7, "PBEsol": 547.9, "LDA": 577.3, "HSE06": 578.3}, {"member": "Zr", "r²SCAN+rVV10": 551.2, "r²SCAN": 536.5, "PBEsol": 522.4, "LDA": 552.1, "HSE06": 545.7}, {"member": "Hf", "r²SCAN+rVV10": 558.0, "r²SCAN": 543.9, "PBEsol": 529.1, "LDA": 559.3, "HSE06": 555.1}, {"member": "Si", "r²SCAN+rVV10": 653.2, "r²SCAN": 637.3, "PBEsol": 616.6, "LDA": 648.8, "HSE06": 651.8}], "agreement": {"margin": 2.0, "all methods": {"on_each_member's_sign": {"agree": 4, "disagree": 0}, "on_each_pair's_order": {"agree": 6, "disagree": 0}}, "r²SCAN against r²SCAN+rVV10": {"on_each_member's_sign": {"agree": 4, "disagree": 0}, "on_each_pair's_order": {"agree": 6, "disagree": 0}, "mean_difference": -14.3, "mean_absolute_difference_as_percent_of_the_mean_size": 2.4, "mean_absolute_difference_in_changes_between_members_as_percent_of_their_mean_size": 3.5}, "PBEsol against r²SCAN+rVV10": {"on_each_member's_sign": {"agree": 4, "disagree": 0}, "on_each_pair's_order": {"agree": 6, "disagree": 0}, "mean_difference": -31.4, "mean_absolute_difference_as_percent_of_the_mean_size": 5.4, "mean_absolute_difference_in_changes_between_members_as_percent_of_their_mean_size": 7.8}, "LDA against r²SCAN+rVV10": {"on_each_member's_sign": {"agree": 4, "disagree": 0}, "on_each_pair's_order": {"agree": 6, "disagree": 0}, "mean_difference": -0.975, "mean_absolute_difference_as_percent_of_the_mean_size": 0.4, "mean_absolute_difference_in_changes_between_members_as_percent_of_their_mean_size": 6.0}, "HSE06 against r²SCAN+rVV10": {"on_each_member's_sign": {"agree": 4, "disagree": 0}, "on_each_pair's_order": {"agree": 6, "disagree": 0}, "mean_difference": -2.63, "mean_absolute_difference_as_percent_of_the_mean_size": 0.4, "mean_absolute_difference_in_changes_between_members_as_percent_of_their_mean_size": 4.9}}}, {"quantity": "the barrier on the lowest free path found, in meV per formula unit", "methods_and_checks": ["DFT, from structures that the learned potential PET-MAD proposed. Each semilocal functional has its own relaxations, and any other method is a single point on those of r²SCAN+rVV10. A film is a bulk cell, strained from its own composition's stress-free wurtzite phase. A barrier is its top over the starting state, so it leaves out the larger climb from any lower structure on the way. On a free path the rows of atoms needn't reverse in step, so its barrier depends on the cell's size. The main method is r²SCAN+rVV10. The other methods have only the saddle that is highest in the main one. Barriers have no measured values. The nearest checks against measurements follow, for r²SCAN+rVV10. The steepest slope of a uniform reversal's energy against its polarisation, in stress-free cells, against alloy films' coercive fields: 4.0 times as large on 9 values (mark 50%). This missed our marks. In clamped AlScN it's 6 times. Films switch by nuclei and moving walls. That slope's relative changes, against those of coercive fields: the changes are 39% off; 12 of 14 go the right way. This met our marks."], "members": [{"member": "Ti", "r²SCAN+rVV10": 116.3, "r²SCAN": 109.3, "PBEsol": 108.4, "LDA": 116.3, "HSE06": 106.1}, {"member": "Zr", "r²SCAN+rVV10": 114.9, "r²SCAN": 107.4, "PBEsol": 107.7, "LDA": 115.9, "HSE06": 103.8}, {"member": "Hf", "r²SCAN+rVV10": 116.2, "r²SCAN": 108.7, "PBEsol": 108.8, "LDA": 117.0, "HSE06": 104.9}, {"member": "Si", "r²SCAN+rVV10": 118.0, "r²SCAN": 110.7, "PBEsol": 110.7, "LDA": 119.4, "HSE06": 107.6}], "agreement": {"margin": 2.0, "all methods": {"on_each_member's_sign": {"agree": 4, "disagree": 0}, "on_each_pair's_order": {"agree": 1, "disagree": 0, "too_close_to_tell": 5}}, "r²SCAN against r²SCAN+rVV10": {"on_each_member's_sign": {"agree": 4, "disagree": 0}, "on_each_pair's_order": {"agree": 1, "disagree": 0, "too_close_to_tell": 5}, "mean_difference": -7.32, "mean_absolute_difference_as_percent_of_the_mean_size": 6.3, "mean_absolute_difference_in_changes_between_members_as_percent_of_their_mean_size": null}, "PBEsol against r²SCAN+rVV10": {"on_each_member's_sign": {"agree": 4, "disagree": 0}, "on_each_pair's_order": {"agree": 1, "disagree": 0, "too_close_to_tell": 5}, "mean_difference": -7.45, "mean_absolute_difference_as_percent_of_the_mean_size": 6.4, "mean_absolute_difference_in_changes_between_members_as_percent_of_their_mean_size": null}, "LDA against r²SCAN+rVV10": {"on_each_member's_sign": {"agree": 4, "disagree": 0}, "on_each_pair's_order": {"agree": 1, "disagree": 0, "too_close_to_tell": 5}, "mean_difference": 0.8, "mean_absolute_difference_as_percent_of_the_mean_size": 0.7, "mean_absolute_difference_in_changes_between_members_as_percent_of_their_mean_size": null}, "HSE06 against r²SCAN+rVV10": {"on_each_member's_sign": {"agree": 4, "disagree": 0}, "on_each_pair's_order": {"agree": 1, "disagree": 0, "too_close_to_tell": 5}, "mean_difference": -10.8, "mean_absolute_difference_as_percent_of_the_mean_size": 9.2, "mean_absolute_difference_in_changes_between_members_as_percent_of_their_mean_size": null}}}, {"quantity": "the polarisation that reverses by the layered hexagonal structure, in μC/cm²", "methods_and_checks": ["DFT, from structures that the learned potential PET-MAD proposed. Each semilocal functional has its own relaxations, and any other method is a single point on those of r²SCAN+rVV10. A film is a bulk cell, strained from its own composition's stress-free wurtzite phase. The nearest checks against measurements follow, for r²SCAN+rVV10. The polarisation, against the remanent one of AlScN, AlBN, AlYN, AlGdN, GaScN and ZnMgO films: 7% off on 15 values (mark 10%); the changes are 37% off; 6 of 6 go the right way. This met our marks."], "members": [{"member": "Ti", "r²SCAN+rVV10": 140.4, "r²SCAN": 139.6, "PBEsol": 140.1, "LDA": 143.2}, {"member": "Zr", "r²SCAN+rVV10": 136.2, "r²SCAN": 135.4, "PBEsol": 136.0, "LDA": 138.9}, {"member": "Hf", "r²SCAN+rVV10": 136.8, "r²SCAN": 136.0, "PBEsol": 136.5, "LDA": 139.5}, {"member": "Si", "r²SCAN+rVV10": 144.2, "r²SCAN": 143.3, "PBEsol": 143.7, "LDA": 146.9}], "agreement": {"margin": 0.3, "all methods": {"on_each_member's_sign": {"agree": 4, "disagree": 0}, "on_each_pair's_order": {"agree": 6, "disagree": 0}}, "r²SCAN against r²SCAN+rVV10": {"on_each_member's_sign": {"agree": 4, "disagree": 0}, "on_each_pair's_order": {"agree": 6, "disagree": 0}, "mean_difference": -0.825, "mean_absolute_difference_as_percent_of_the_mean_size": 0.6, "mean_absolute_difference_in_changes_between_members_as_percent_of_their_mean_size": 1.1}, "PBEsol against r²SCAN+rVV10": {"on_each_member's_sign": {"agree": 4, "disagree": 0}, "on_each_pair's_order": {"agree": 6, "disagree": 0}, "mean_difference": -0.325, "mean_absolute_difference_as_percent_of_the_mean_size": 0.2, "mean_absolute_difference_in_changes_between_members_as_percent_of_their_mean_size": 3.3}, "LDA against r²SCAN+rVV10": {"on_each_member's_sign": {"agree": 4, "disagree": 0}, "on_each_pair's_order": {"agree": 6, "disagree": 0}, "mean_difference": 2.73, "mean_absolute_difference_as_percent_of_the_mean_size": 2.0, "mean_absolute_difference_in_changes_between_members_as_percent_of_their_mean_size": 1.1}}}]}